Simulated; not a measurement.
{"material": "Ge/In₀.₄₃₇₅Al₀.₄₃₇₅Ga₀.₁₂₅P on Ge(110)", "family": "junctions between semiconductors of different families", "design": {"substrate": "Ge", "face": "110", "first": "Ge", "second": "In0.4375Al0.4375Ga0.125P"}, "junction": "Ge/In₀.₄₃₇₅Al₀.₄₃₇₅Ga₀.₁₂₅P on Ge(110)", "substrate": "Ge", "face": "110", "method": "VASP 6.6.1. Each layer is strained to the substrate's lattice and relaxed in r²SCAN+rVV10. Its band edges are HSE06's, plus the shift that spin–orbit coupling gives the valence edge in r²SCAN. A superlattice of the two, relaxed in r²SCAN, lines them up. An alloy's conduction edge is the centre of its lowest unfolded valley. In the second layer, high levels have a lower weight in that centre, which falls to nothing between 1.2 and 1.6 eV above the mean energy of the lower half of the valley's weight. In the second layer, the small cell gives only each valley's mean over its equivalent points, which is split as the same strain splits it in the parent crystals, by their HSE06 runs. A parent with no gap, or with no run under this sign of strain, takes a similar crystal's splitting. An alloy's valence edge comes from the centre of its cell's three top levels, split again by the standard three-band formula, with its parents' calculated splitting under this strain and the cell's own strength of spin–orbit coupling.", "check_against_measurements": {"summary": "Against 14 measured junctions between families, the barrier for holes missed by 0.38 eV on average and by up to 0.75. Ten have germanium or its tin alloy as one side, six of them from one laboratory, and all ten steps came out too large in size. Only two join a III–V to a II–VI, and both came out about 0.2 eV too small. The other two, with silicon and copper chloride, came out 0.6 eV too small, and silicon-rich layers were left out of these rules after that was seen. Ten were measured on (001), where the offset depends on the interface's make-up, and all were calculated on (110). Barriers for electrons missed by 0.34 on average, their changes were no better than predicting none, and the gaps weren't scored.", "properties": {"barrier for holes": {"bar": "missed, with values 0.38 eV off on average against a bar of 0.34, though its error in a change is 0.17 where predicting no change has 0.49", "least_change_taken_as_resolved": "0.65 eV"}}, "failed": {"barrier for electrons": "an error in a change of 0.34 eV, against a bar of 0.17 and 0.33 for predicting no change"}}, "limits": "The atoms are at rest and the interfaces abrupt. Each layer is taken as coherent and uniform, whether or not it could be grown so. This method's gaps are mostly too small, by up to about 0.3 eV in cubic III–V compounds, 0.5 in cubic II–VI ones and 0.9 in ZnO, so it can close a narrow gap that is really open. Real interfaces between families mix and dope each other, which is left out. Against the centre of the top levels in cells of 256 atoms, in r²SCAN without spin–orbit coupling, an alloy's valence edge was mostly within 0.04 eV, but up to 0.12 too low in alloys of very unlike anions, whose highest, partly localised level lay up to 0.18 above it. The small cell also mixes the valleys, so the conduction edge can lie 0.3 eV or more above the cell's lowest level, and is then uncertain by about 0.1. The check against measurements was made without the lower weight of high levels or the parents' splitting of the valleys, so it doesn't test those steps.", "definition": "A barrier is the step in energy that a carrier meets in passing from the first layer into the second, as the mean of the superlattice's two interfaces. For electrons it is the second layer's conduction edge less the first's, and for holes the first layer's valence edge less the second's.", "barriers_eV": {"HSE06": {"electrons": 0.258, "holes": 1.209}, "HSE06 with spin–orbit coupling": {"electrons": 0.258, "holes": 1.282}}, "alignment_as_calculated": "of type I, with both carriers in the first layer, though its smaller barrier is near enough to zero for the method's error to change the type", "first_layer": {"material": "Ge", "cell": "four atoms", "unstrained_a_by_Vegards_law_A": 5.65, "mean_strain_in_plane_percent": 0.0, "strain_along_growth_axis_percent": -0.0, "mean_tensile_stress_in_plane_GPa": -0.1, "mean_bond_lengths_A": {"Ge–Ge": 2.447}, "band_gap_eV": {"HSE06": 0.812, "HSE06 with spin–orbit coupling": 0.716}, "HSE06_valleys_above_conduction_edge_eV": {"L": [-0.0, -0.0, 0.0, 0.0], "Γ": [0.09], "Δ": [0.24, 0.24, 0.24], "X": [0.44, 0.44, 0.44]}, "r2SCAN_splitting_of_top_two_valence_bands_eV": 0.0, "structure_before_relaxing": {"cell_A": [[3.995, 0.0, 0.0], [0.0, 5.65, 0.0], [0.0, 0.0, 3.995]], "symbols": ["Ge", "Ge", "Ge", "Ge"], "positions_A": [[0.0, 0.0, 0.999], [0.0, 1.412, 2.996], [1.998, 2.825, 2.996], [1.998, 4.238, 0.999]]}, "structure_after_relaxing": {"cell_A": [[3.995, 0.0, 0.0], [0.0, 5.65, 0.0], [0.0, 0.0, 3.995]], "symbols": ["Ge", "Ge", "Ge", "Ge"], "positions_A": [[0.0, 0.0, 0.999], [0.0, 1.412, 2.996], [1.998, 2.825, 2.996], [1.998, 4.238, 0.999]]}}, "second_layer": {"material": "In0.4375Al0.4375Ga0.125P", "cell": "one special quasirandom structure of 32 atoms", "unstrained_a_by_Vegards_law_A": 5.644, "mean_strain_in_plane_percent": 0.11, "strain_along_growth_axis_percent": -0.24, "mean_tensile_stress_in_plane_GPa": 0.3, "mean_bond_lengths_A": {"Al–P": 2.378, "Ga–P": 2.386, "In–P": 2.532}, "band_gap_eV": {"HSE06": 2.279, "HSE06 with spin–orbit coupling": 2.256}, "HSE06_valleys_above_conduction_edge_eV": {"X": [0.0, 0.0, 0.0], "Δ": [0.1, 0.1, 0.1], "Γ": [0.3], "L": [0.45, 0.45, 0.47, 0.47]}, "splitting_of_top_two_valence_bands_from_its_parents_under_this_strain_eV": 0.008, "small_cells_own_highest_level_above_the_valence_edge_eV": 0.056, "structure_before_relaxing": {"cell_A": [[7.99, 0.0, 0.0], [0.0, 11.3, 0.0], [0.0, 0.0, 7.977]], "symbols": ["In", "P", "In", "P", "Al", "P", "In", "P", "In", "P", "Ga", "P", "In", "P", "In", "P", "Al", "P", "Al", "P", "Al", "P", "In", "P", "Ga", "P", "Al", "P", "Al", "P", "Al", "P"], "positions_A": [[0.0, 0.0, 0.997], [0.0, 1.412, 2.991], [1.998, 2.825, 2.991], [1.998, 4.238, 0.997], [0.0, 0.0, 4.985], [0.0, 1.412, 6.98], [1.998, 2.825, 6.98], [1.998, 4.238, 4.985], [0.0, 5.65, 0.997], [0.0, 7.062, 2.991], [1.998, 8.475, 2.991], [1.998, 9.888, 0.997], [0.0, 5.65, 4.985], [0.0, 7.062, 6.98], [1.998, 8.475, 6.98], [1.998, 9.888, 4.985], [3.995, 0.0, 0.997], [3.995, 1.412, 2.991], [5.993, 2.825, 2.991], [5.993, 4.238, 0.997], [3.995, 0.0, 4.985], [3.995, 1.412, 6.98], [5.993, 2.825, 6.98], [5.993, 4.238, 4.985], [3.995, 5.65, 0.997], [3.995, 7.062, 2.991], [5.993, 8.475, 2.991], [5.993, 9.888, 0.997], [3.995, 5.65, 4.985], [3.995, 7.062, 6.98], [5.993, 8.475, 6.98], [5.993, 9.888, 4.985]]}, "structure_after_relaxing": {"cell_A": [[7.99, 0.0, 0.0], [0.0, 11.3, 0.0], [0.0, 0.0, 7.963]], "symbols": ["In", "P", "In", "P", "Al", "P", "In", "P", "In", "P", "Ga", "P", "In", "P", "In", "P", "Al", "P", "Al", "P", "Al", "P", "In", "P", "Ga", "P", "Al", "P", "Al", "P", "Al", "P"], "positions_A": [[-0.038, -0.055, 1.029], [-0.108, 1.439, 3.083], [2.049, 2.797, 3.0], [2.096, 4.33, 0.996], [-0.036, -0.045, 4.938], [0.001, 1.32, 6.867], [2.049, 2.796, 6.954], [2.099, 4.353, 4.978], [-0.031, 5.702, 1.031], [0.006, 7.29, 2.986], [2.051, 8.507, 3.003], [2.102, 9.89, 1.102], [-0.037, 5.703, 4.941], [-0.103, 7.183, 6.967], [2.056, 8.5, 6.947], [2.005, 9.976, 4.866], [4.026, -0.061, 1.03], [4.109, 1.301, 2.986], [5.943, 2.8, 3.0], [5.896, 4.218, 1.102], [4.023, -0.058, 4.944], [3.993, 1.182, 6.97], [5.94, 2.795, 6.952], [5.877, 4.239, 4.866], [4.029, 5.695, 1.031], [4.003, 7.091, 3.004], [5.952, 8.501, 3.0], [5.877, 9.776, 0.995], [4.023, 5.696, 4.951], [4.11, 6.983, 6.96], [5.944, 8.492, 6.951], [5.976, 9.864, 4.974]]}}, "superlattice_before_relaxing": {"cell_A": [[7.99, 0.0, 0.0], [0.0, 11.3, 0.0], [0.0, 0.0, 31.906]], "symbols": ["Ge", "Ge", "Ge", "Ge", "Ge", "Ge", "Ge", "Ge", "Ge", "Ge", "Ge", "Ge", "Ge", "Ge", "Ge", "Ge", "Ge", "Ge", "Ge", "Ge", "Ge", "Ge", "Ge", "Ge", "Ge", "Ge", "Ge", "Ge", "Ge", "Ge", "Ge", "Ge", "Ge", "Ge", "Ge", "Ge", "Ge", "Ge", "Ge", "Ge", "Ge", "Ge", "Ge", "Ge", "Ge", "Ge", "Ge", "Ge", "Ge", "Ge", "Ge", "Ge", "Ge", "Ge", "Ge", "Ge", "Ge", "Ge", "Ge", "Ge", "Ge", "Ge", "Ge", "Ge", "In", "P", "In", "P", "Al", "P", "In", "P", "In", "P", "Ga", "P", "In", "P", "In", "P", "Al", "P", "Al", "P", "Al", "P", "In", "P", "Ga", "P", "Al", "P", "Al", "P", "Al", "P", "In", "P", "In", "P", "Al", "P", "In", "P", "In", "P", "Ga", "P", "In", "P", "In", "P", "Al", "P", "Al", "P", "Al", "P", "In", "P", "Ga", "P", "Al", "P", "Al", "P", "Al", "P"], "positions_A": [[7.99, 0.0, 0.999], [7.99, 1.412, 2.996], [1.998, 2.825, 2.996], [1.998, 4.238, 0.999], [7.99, 0.0, 4.994], [7.99, 1.412, 6.992], [1.998, 2.825, 6.992], [1.998, 4.238, 4.994], [7.99, 0.0, 8.989], [7.99, 1.412, 10.987], [1.998, 2.825, 10.987], [1.998, 4.238, 8.989], [7.99, 0.0, 12.984], [7.99, 1.412, 14.982], [1.998, 2.825, 14.982], [1.998, 4.238, 12.984], [7.99, 5.65, 0.999], [7.99, 7.062, 2.996], [1.998, 8.475, 2.996], [1.998, 9.888, 0.999], [7.99, 5.65, 4.994], [7.99, 7.062, 6.992], [1.998, 8.475, 6.992], [1.998, 9.888, 4.994], [7.99, 5.65, 8.989], [7.99, 7.062, 10.987], [1.998, 8.475, 10.987], [1.998, 9.888, 8.989], [7.99, 5.65, 12.984], [7.99, 7.062, 14.982], [1.998, 8.475, 14.982], [1.998, 9.888, 12.984], [3.995, 0.0, 0.999], [3.995, 1.412, 2.996], [5.993, 2.825, 2.996], [5.993, 4.238, 0.999], [3.995, 0.0, 4.994], [3.995, 1.412, 6.992], [5.993, 2.825, 6.992], [5.993, 4.238, 4.994], [3.995, 0.0, 8.989], [3.995, 1.412, 10.987], [5.993, 2.825, 10.987], [5.993, 4.238, 8.989], [3.995, 0.0, 12.984], [3.995, 1.412, 14.982], [5.993, 2.825, 14.982], [5.993, 4.238, 12.984], [3.995, 5.65, 0.999], [3.995, 7.062, 2.996], [5.993, 8.475, 2.996], [5.993, 9.888, 0.999], [3.995, 5.65, 4.994], [3.995, 7.062, 6.992], [5.993, 8.475, 6.992], [5.993, 9.888, 4.994], [3.995, 5.65, 8.989], [3.995, 7.062, 10.987], [5.993, 8.475, 10.987], [5.993, 9.888, 8.989], [3.995, 5.65, 12.984], [3.995, 7.062, 14.982], [5.993, 8.475, 14.982], [5.993, 9.888, 12.984], [7.952, 11.245, 17.01], [7.882, 1.439, 19.064], [2.049, 2.797, 18.981], [2.096, 4.33, 16.976], [7.955, 11.255, 20.919], [0.001, 1.32, 22.848], [2.049, 2.796, 22.935], [2.099, 4.353, 20.958], [7.96, 5.702, 17.012], [0.006, 7.29, 18.966], [2.051, 8.507, 18.984], [2.102, 9.89, 17.083], [7.953, 5.703, 20.922], [7.888, 7.183, 22.948], [2.056, 8.5, 22.927], [2.005, 9.976, 20.846], [4.026, 11.239, 17.01], [4.109, 1.301, 18.966], [5.943, 2.8, 18.98], [5.896, 4.218, 17.082], [4.023, 11.242, 20.924], [3.993, 1.182, 22.95], [5.94, 2.795, 22.933], [5.877, 4.239, 20.846], [4.029, 5.695, 17.012], [4.003, 7.091, 18.984], [5.952, 8.501, 18.981], [5.877, 9.776, 16.975], [4.023, 5.696, 20.931], [4.11, 6.983, 22.94], [5.944, 8.492, 22.932], [5.976, 9.864, 20.955], [7.952, 11.245, 24.973], [7.882, 1.439, 27.026], [2.049, 2.797, 26.943], [2.096, 4.33, 24.939], [7.955, 11.255, 28.882], [0.001, 1.32, 30.811], [2.049, 2.796, 30.897], [2.099, 4.353, 28.921], [7.96, 5.702, 24.974], [0.006, 7.29, 26.929], [2.051, 8.507, 26.947], [2.102, 9.89, 25.045], [7.953, 5.703, 28.884], [7.888, 7.183, 30.911], [2.056, 8.5, 30.89], [2.005, 9.976, 28.809], [4.026, 11.239, 24.973], [4.109, 1.301, 26.929], [5.943, 2.8, 26.943], [5.896, 4.218, 25.045], [4.023, 11.242, 28.887], [3.993, 1.182, 30.913], [5.94, 2.795, 30.896], [5.877, 4.239, 28.809], [4.029, 5.695, 24.975], [4.003, 7.091, 26.947], [5.952, 8.501, 26.943], [5.877, 9.776, 24.938], [4.023, 5.696, 28.894], [4.11, 6.983, 30.903], [5.944, 8.492, 30.895], [5.976, 9.864, 28.917]]}, "superlattice_after_relaxing": {"cell_A": [[7.99, 0.0, 0.0], [0.0, 11.3, 0.0], [0.0, 0.0, 31.906]], "symbols": ["Ge", "Ge", "Ge", "Ge", "Ge", "Ge", "Ge", "Ge", "Ge", "Ge", "Ge", "Ge", "Ge", "Ge", "Ge", "Ge", "Ge", "Ge", "Ge", "Ge", "Ge", "Ge", "Ge", "Ge", "Ge", "Ge", "Ge", "Ge", "Ge", "Ge", "Ge", "Ge", "Ge", "Ge", "Ge", "Ge", "Ge", "Ge", "Ge", "Ge", "Ge", "Ge", "Ge", "Ge", "Ge", "Ge", "Ge", "Ge", "Ge", "Ge", "Ge", "Ge", "Ge", "Ge", "Ge", "Ge", "Ge", "Ge", "Ge", "Ge", "Ge", "Ge", "Ge", "Ge", "In", "P", "In", "P", "Al", "P", "In", "P", "In", "P", "Ga", "P", "In", "P", "In", "P", "Al", "P", "Al", "P", "Al", "P", "In", "P", "Ga", "P", "Al", "P", "Al", "P", "Al", "P", "In", "P", "In", "P", "Al", "P", "In", "P", "In", "P", "Ga", "P", "In", "P", "In", "P", "Al", "P", "Al", "P", "Al", "P", "In", "P", "Ga", "P", "Al", "P", "Al", "P", "Al", "P"], "positions_A": [[7.963, 0.037, 0.995], [7.983, 1.554, 2.947], [1.994, 2.976, 3.02], [1.993, 4.358, 1.017], [7.991, 0.143, 4.966], [7.989, 1.548, 6.979], [1.998, 2.959, 7.023], [1.995, 4.362, 5.028], [7.989, 0.132, 8.978], [7.991, 1.535, 10.981], [1.992, 2.96, 11.007], [1.996, 4.379, 9.013], [7.994, 0.148, 12.997], [7.993, 1.554, 14.994], [2.043, 2.91, 14.965], [2.005, 4.378, 13.002], [7.97, 5.752, 1.047], [7.983, 7.208, 3.012], [1.996, 8.609, 3.049], [2.002, 9.984, 1.052], [7.991, 5.78, 4.997], [7.989, 7.204, 6.985], [1.998, 8.615, 7.028], [1.998, 10.026, 5.032], [7.988, 5.79, 8.976], [7.989, 7.193, 10.97], [1.993, 8.613, 11.033], [1.998, 10.023, 9.028], [7.991, 5.792, 12.963], [7.985, 7.193, 14.945], [2.036, 8.541, 15.003], [2.011, 10.03, 13.039], [4.017, 0.045, 1.017], [3.999, 1.565, 2.959], [5.993, 2.973, 3.039], [5.993, 4.322, 1.02], [3.991, 0.144, 4.971], [3.994, 1.546, 6.986], [5.99, 2.96, 7.03], [5.992, 4.371, 5.037], [3.995, 0.136, 8.992], [3.994, 1.554, 10.987], [5.998, 2.957, 11.031], [5.993, 4.374, 9.028], [3.992, 0.157, 12.99], [3.994, 1.428, 15.07], [5.95, 2.905, 15.007], [5.985, 4.379, 13.034], [4.011, 5.748, 0.983], [3.999, 7.207, 2.973], [5.991, 8.62, 3.01], [5.98, 9.896, 0.934], [3.992, 5.777, 4.976], [3.994, 7.197, 6.981], [5.989, 8.617, 7.004], [5.99, 10.032, 5.003], [3.996, 5.792, 8.992], [3.996, 7.207, 10.994], [5.997, 8.615, 11.025], [5.991, 10.02, 9.014], [3.994, 5.791, 12.984], [4.006, 7.076, 15.056], [5.958, 8.546, 14.982], [5.98, 10.043, 13.028], [7.974, 11.218, 17.007], [7.881, 1.313, 19.121], [2.044, 2.649, 18.954], [2.09, 4.184, 16.935], [7.955, 11.117, 20.944], [0.003, 1.188, 22.863], [2.05, 2.669, 22.902], [2.1, 4.228, 20.92], [7.964, 5.596, 16.965], [0.004, 7.153, 18.956], [2.046, 8.374, 18.94], [2.088, 9.77, 17.015], [7.951, 5.574, 20.918], [7.889, 7.044, 22.954], [2.055, 8.364, 22.893], [2.004, 9.843, 20.811], [4.012, 11.173, 17.023], [4.103, 1.163, 19.012], [5.941, 2.655, 18.952], [5.894, 4.099, 17.046], [4.023, 11.099, 20.947], [3.994, 1.054, 22.952], [5.944, 2.665, 22.893], [5.873, 4.117, 20.805], [4.013, 5.592, 17.025], [4.0, 6.965, 19.007], [5.955, 8.366, 18.979], [5.899, 9.737, 17.021], [4.021, 5.573, 20.937], [4.112, 6.851, 22.94], [5.949, 8.354, 22.924], [5.979, 9.726, 20.953], [7.955, 11.119, 24.989], [7.886, 1.315, 27.046], [2.056, 2.664, 26.923], [2.099, 4.193, 24.915], [7.961, 11.104, 28.88], [0.0, 1.162, 30.833], [2.01, 2.713, 30.919], [2.099, 4.221, 28.896], [7.963, 5.564, 24.985], [0.008, 7.154, 26.945], [2.053, 8.373, 26.902], [2.103, 9.758, 25.008], [7.956, 5.563, 28.907], [7.9, 7.021, 30.981], [2.024, 8.442, 30.879], [2.005, 9.84, 28.754], [4.028, 11.106, 24.967], [4.114, 1.165, 26.922], [5.945, 2.668, 26.909], [5.899, 4.079, 25.009], [4.026, 11.095, 28.872], [3.994, 1.144, 30.839], [5.98, 2.719, 30.872], [5.88, 4.117, 28.754], [4.032, 5.557, 24.961], [4.004, 6.959, 26.923], [5.955, 8.361, 26.906], [5.882, 9.648, 24.918], [4.02, 5.561, 28.863], [4.092, 6.936, 30.828], [5.974, 8.395, 30.857], [5.988, 9.722, 28.865]]}, "run_times": ["r²SCAN+rVV10 relaxation of a strained layer in VASP, 2 runs (4 to 32 atoms): 65 to 1,546 s each on 16 vCPUs (AMD EPYC, Intel Xeon).", "r²SCAN and HSE06 levels of a strained layer in VASP, 2 runs (4 to 32 atoms): 246 to 839 s each on 16 vCPUs (AMD EPYC, Intel Xeon).", "r²SCAN levels of a strained layer, without and with spin–orbit coupling, in VASP, 2 runs (4 to 32 atoms): 62 to 564 s each on 16 vCPUs (AMD EPYC, Intel Xeon).", "r²SCAN relaxation of the superlattice in VASP (128 atoms): 1,668 s on 60 vCPUs (Intel Xeon)."]}